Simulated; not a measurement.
{"formula": "Ag3AsS4", "space_group": "I-42m", "property": "dielectric response", "method": {"name": "r²SCAN perturbation theory, at 0 K", "program": "dft", "known_error": "In our tests against measurements, in r²SCAN, electronic permittivities over 5, in transition metals' compounds, were typically 16% too high (12 crystals)."}, "notes": ["In our tests on crystals that have gaps under 1.5 eV and no Pb or Bi, the electronic permittivity was up to 40% off.", "The indices and the reflectance, at normal incidence, hold well below the gap and above the vibrations, and the polarisability is by Clausius and Mossotti's relation. A single permittivity is a mean over directions, and the single index and the reflectance follow from the mean electronic permittivity. The principal indices are listed lowest first, and the birefringence is their spread.", "Tensors have x along a and y in the plane of a and b, and a Born tensor is that of the atom at its site's listed position, with a row for each direction of the field. An element's sites are numbered in the structure's order.", "The listed frequencies are harmonic, at Γ and transverse, with each degenerate set given once, and a negative one is imaginary. Stability away from Γ wasn't calculated.", "The remaining notes are on the crystal's structure and ground state.", "r²SCAN puts Cu's and Ag's filled d levels too high, so such a compound's gap is typically 0.6 to 1.1 eV too narrow, and can close."], "caution": "Some of these results are doubtful; see the notes after them.", "values": {"static_permittivity": null, "electronic_permittivity": 8.03, "ionic_permittivity": null, "refractive_index": 2.83, "principal_refractive_indices": [2.816, 2.816, 2.869], "birefringence": 0.052, "reflectance_below_the_gap": 0.229, "electronic_polarisability_Å3_per_formula_unit": 30.4, "static_permittivity_tensor": null, "electronic_permittivity_tensor": [[7.93, 0, 0], [0, 7.93, 0], [0, 0, 8.23]], "born_charges_e": [{"site": "Ag1", "mean": 1.12, "tensor": [[1.34, 0, 0], [0, 1.34, 0], [0, 0, 0.68]]}, {"site": "Ag2", "mean": 1.11, "tensor": [[1.11, -0.24, 0], [0.24, 1.11, 0], [0, 0, 1.11]]}, {"site": "As", "mean": 3.05, "tensor": [[3.04, 0, 0], [0, 3.04, 0], [0, 0, 3.07]]}, {"site": "S", "mean": -1.6, "tensor": [[-1.65, -0.64, 0.58], [-0.64, -1.65, 0.58], [0.61, 0.61, -1.49]]}], "infrared_active_frequencies_cm-1": [-7, 57, 62, 117, 133, 209, 220, 228, 357, 361], "permittivity_that_each_adds": null, "other_optical_frequencies_cm-1": [45, 225, 240, 269, 341], "highest_polar_longitudinal_frequency_cm-1": 381}, "structure": {"cell": {"a": 5.726, "c": 11.098}, "sites": [["Ag", "2a", 0, 0, 0], ["Ag", "4d", 0, 0.5, 0.25], ["As", "2b", 0, 0, 0.5], ["S", "8i", 0.222, 0.222, 0.3851]], "relaxed_in": "r²SCAN", "starting_structure": "a calculated one from the Open Quantum Materials Database"}, "ground_state": {"method": "r²SCAN", "program": "dft", "energy_above_hull_meV_per_atom": 10, "magnetic_order": "none"}, "notes_on_the_results": {"notes": ["The least direct gap is only 0.80 eV in r²SCAN, whose gaps are usually too narrow, so the electronic permittivity and the figures that follow from it may be too large. In our tests r²SCAN's ε∞ was 7% above measurement in GaAs, but 29% in Cu₂O, whose band edge has d states.", "The static permittivity is too unsure to count as a result. A polar vibration, at 7i cm⁻¹, is too near zero to tell whether the crystal would distort, since for such a vibration a real frequency under 20 cm⁻¹ can't be told from an imaginary one. From the electrons and the real vibrations alone, the static permittivity would be 11.0 in the plane of a and b and 10.0 along c, with a mean of 10.7.", "The lowest optical vibration's kinetic energy is 86% Ag and 14% S, and the highest one's 65% S and 35% As.", "By site, the lowest vibration's kinetic energy is 43% Ag2, 43% Ag1 and 14% S.", "The remaining notes are on the crystal's structure and ground state.", "The crystal lies 10 meV per atom above another structure of this formula, a measured one (COD 1509825) in space group Pmn2_1."]}, "run_times": {"this_property": ["r²SCAN DFPT Γ-point phonons, permittivity and Born charges with their ground state (8 atoms, 200 k-points, further k-points of its own for the field's response): 64 s on 16 vCPUs (AMD EPYC).", "r²SCAN DFPT Γ-point phonons with their ground state (8 atoms, 864 k-points): 2.6 min on 16 vCPUs (Intel Xeon).", "Together these used 59 vCPU-minutes."]}}